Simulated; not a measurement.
{"formula": "MgAl4", "space_group": "Immm", "property": "plasma frequency and Fermi velocity", "method": {"name": "r²SCAN", "program": "The DFT code and BoltzTraP2 26.3.1", "known_error": "In our tests on 28 metals, its plasma frequencies missed the measured ones by 13% in the median and were mostly too high, most of all in the magnets Fe and FeSn, at 1.7 and 2.6 times the measured."}, "notes": ["BoltzTraP2 interpolated the bands from 2645 irreducible k-points. The sums over the Fermi surface are at 300 K, without spin–orbit coupling. The plasma frequency is Drude's, unscreened. All electrons are taken to have one mean free path λ, which isn't calculated. Correlations that make electrons heavier are left out."], "structure": {"cell": {"a": 2.886, "b": 4.063, "c": 14.586}, "sites": [["Mg", "2a", 0, 0, 0], ["Al", "4i", 0, 0, 0.2008], ["Al", "4i", 0, 0, 0.3932]], "relaxed_in": "r²SCAN", "starting_structure": "a calculated one from the Alexandria database"}, "values": {"plasma_frequency_eV": 10.26, "rms_fermi_velocity_1e5_m_per_s": 13.6, "resistivity_times_mean_free_path_1e-16_ohm_m2": 6.66, "lowest_plasma_frequency_eV": 10.08, "highest_plasma_frequency_eV": 10.57, "resistivity_times_mean_free_path_along_best_axis_1e-16_ohm_m2": 6.26, "resistivity_times_mean_free_path_along_worst_axis_1e-16_ohm_m2": 6.94}, "ground_state": {"method": "r²SCAN", "program": "dft", "energy_above_hull_meV_per_atom": 32, "magnetic_order": "none"}, "notes_on_the_results": {"notes": ["The plasma frequency is 10.57 eV along b, 10.13 along c and 10.08 along a, with a root mean square of 10.26. On their own k-mesh, these sums have 0.37 states per eV and atom at the Fermi level.", "The resistivity times λ is 6.26 × 10⁻¹⁶ Ω m² along b, 6.82 along a and 6.94 along c, with a harmonic mean of 6.66."]}, "run_times": {"this_property": ["r²SCAN single point with band energies, 5 runs (5 atoms, 560 k-points): from 8 s to 12 s (both of those: bands at 320 k-points) on 4 vCPUs (AMD EPYC), summing to 53 s.", "r²SCAN single point with band energies, 2 runs (5 atoms, 560 k-points): 5 s (bands at 1,104 k-points) and 13 s (bands at 2,645 k-points) on 16 vCPUs (AMD EPYC).", "BoltzTraP2, band interpolation and Boltzmann transport, 4 runs (5 atoms): from 18 s (5 bands, 176 irreducible k-points) to 50 s (6 bands, 2,645 irreducible k-points) on 4 vCPUs (AMD EPYC), summing to 1.8 min.", "Together these used 15 vCPU-minutes."]}}